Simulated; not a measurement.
{"formula": "RaReH9", "space_group": "P6_3/mmc", "property": "spin–orbit splittings at the band edges", "method": {"name": "r²SCAN with spin–orbit coupling", "program": "dft", "known_error": "In our tests on 11 semiconductors with no atom heavier than tellurium, r²SCAN's split-off energies were typically 5% under the measured ones (in Carrier and Wei, arXiv:cond-mat/0403409), while its gaps are usually too narrow, and its spin splittings have had only one test against measurement (Sakano et al., arXiv:1205.3005)."}, "notes": ["The bands, and so the gap, were made self-consistent with spin–orbit coupling, with no atom moved.", "The crystal has an inversion, which with time reversal keeps every level twofold, so no band's spins are split.", "The remaining notes are on the crystal's structure and ground state.", "Nearly all the compounds of Ra from which the hull is built are copies of like elements' compounds, so a missing competing phase is likelier than usual.", "The gap in r²SCAN is typically 20 to 30% too narrow, by our tests.", "With spin–orbit coupling a gap in r²SCAN is usually too narrow, so it needn't be nearer the real one than the gap without."], "caution": "Some of these results are doubtful; see the notes after them.", "values": {"r²SCAN_gap_without_the_coupling_eV": 4.61, "r²SCAN_gap_with_the_coupling_eV": 4.36, "valence_top_at": "Γ", "conduction_bottom_at": "Γ", "valence_spin_splitting_meV": 0, "valence_spin_splitting_coefficient_α_eV_Å": 0, "conduction_spin_splitting_meV": 0, "conduction_spin_splitting_coefficient_α_eV_Å": 0}, "structure": {"cell": {"a": 5.315, "c": 9.908}, "sites": [["Ra", "2a", 0, 0, 0], ["Re", "2c", "1/3", "2/3", 0.25], ["H", "6h", 0.1531, 0.3062, 0.25], ["H", "12k", 0.4645, 0.929, 0.1293]], "relaxed_in": "r²SCAN", "starting_structure": "a guess, made by putting other elements into another crystal's structure, with its cell estimated from like compounds, by learned potentials and a fit to DFT's volumes"}, "ground_state": {"method": "r²SCAN", "program": "dft", "energy_above_hull_meV_per_atom": 0, "magnetic_order": "none"}, "notes_on_the_results": {"notes": ["Without the coupling, the valence edge at Γ has three levels within 348 meV. With it, the second pair of levels there lies 137 meV lower than the first, and the third 836 meV lower. The closest fit to one threefold level has a split-off energy of 701 meV. That doesn't count as a value, since levels so far apart may be unrelated, and fit by chance.", "Without the coupling, the conduction edge isn't a threefold level that lies clear of the other bands, so it gets no split-off energy."]}, "run_times": {"this_property": ["r²SCAN+SOC single point with band energies (22 atoms, 75 k-points, with a search for the band edges over many further k-points): 26 s on 16 vCPUs (AMD EPYC)."]}}